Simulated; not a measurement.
{"formula": "CaEu2V2O8", "space_group": "R-3m", "property": "effective masses", "method": {"name": "r²SCAN without spin–orbit coupling or phonons, as the bare bands' conductivity masses, averaged over each edge's carriers at 300 K", "program": "The DFT code and BoltzTraP2 26.3.1", "known_error": "We have no test on magnets or on bands as narrow as its holes', whose masses depend strongly on the functional, and whose real carriers often hop as small polarons."}, "notes": ["A carrier's mass is the harmonic mean over directions.", "The distance to the next band is the least at one k-point, among the states within 0.1 eV of the edge.", "A density-of-states mass is that of one band with both spins which would hold as many carriers.", "Spin–orbit coupling on its heavy atoms can change the masses markedly.", "The moments are held in their order, which a real crystal may have lost at 300 K. Another order, even of nearly the same energy, can halve or double a heavy mass.", "Values are capped at 50 mₑ. A heavier mass is only rough, and the interpolation's noise can make it far too light.", "r²SCAN puts europium's filled 4f states too high, so the holes here may be theirs where a real crystal's aren't.", "Coordinates of k are in the reciprocal axes of the conventional cell.", "The remaining notes are on the crystal's structure and ground state.", "r²SCAN can make the volume of a compound of divalent Eu 5% too small.", "r²SCAN puts europium's filled 4f states too high, so the real gap may be much wider than r²SCAN's.", "r²SCAN can choose the wrong magnetic order, or give one to a crystal that really has none."], "caution": "Some of these results are doubtful; see the notes after them.", "values": {"electron_mass_mₑ": 2.3, "electron_masses_by_direction_mₑ": {"in the ab plane": 2.5, "along c": 2.0}, "electron_density_of_states_mass_mₑ": 2.9, "effective_density_of_conduction_states_at_300_K_per_cm3": 1.2e+20, "conduction_bottom_at": "zone-boundary point k = (0.5, 0, 0.5)", "distance_to_the_next_conduction_band_of_its_spin_eV": 0.23, "distance_to_the_conduction_bottom_of_the_other_spin_eV": 0.28, "hole_mass_mₑ": "over 50", "hole_masses_by_direction_mₑ": {"in the ab plane": "over 50", "along c": 41}, "hole_density_of_states_mass_mₑ": 38, "effective_density_of_valence_states_at_300_K_per_cm3": 5.9e+21, "valence_top_at": "near k = (0.18, 0.18, 1.5)", "distance_to_the_next_valence_band_of_its_spin_eV": 0.0, "distance_to_the_valence_top_of_the_other_spin_eV": "over 3"}, "structure": {"cell": {"a": 5.568, "c": 19.494}, "sites": [["Ca", "3a", 0, 0, 0], ["Eu", "6c", 0, 0, 0.1991], ["V", "6c", 0, 0, 0.4039], ["O", "6c", 0, 0, 0.3175], ["O", "18h", 0.1643, 0.8357, 0.0997]], "relaxed_in": "r²SCAN", "starting_structure": "a calculated one from the Open Quantum Materials Database"}, "ground_state": {"method": "r²SCAN", "program": "dft", "energy_above_hull_meV_per_atom": 26, "magnetic_order": "ferromagnetic"}, "notes_on_the_results": {"notes": ["Holes, whose edge lies at a point near k = (0.18, 0.18, 1.5): 130 mₑ in the ab plane and 41.0 along c, with a harmonic mean of 76. Their density-of-states mass, that of one band with both spins which would hold as many carriers as all their valleys do, is 37.9 mₑ. At the edge's own wavevector, the next band of its spin lies 0.03 eV lower. Among the states within 0.1 eV of the edge, that vertical distance falls to zero. The other spin's edge lies about 3.67 eV lower.", "HSE06 puts the valence top at zone-boundary point k = (0, 0, 1.5), so the holes' masses may differ from these.", "The gap of these bands, 0.33 eV, is well under HSE06's, 1.61, so their edges may be other states than the real ones, or have other shapes."]}, "run_times": {"this_property": ["r²SCAN single point with band energies, 4 runs (13 atoms, 242 k-points, spin-polarised): from 8 s (bands at 40 k-points) to 45 s (bands at 320 k-points) on 16 vCPUs, summing to 2.2 min.", "r²SCAN single point with band energies (13 atoms, 242 k-points, bands at 1 k-point, spin-polarised): 25 s on 4 vCPUs (Intel Xeon).", "BoltzTraP2, band interpolation and Boltzmann transport (13 atoms, 20 bands, 253 irreducible k-points): 8 s on 4 vCPUs (AMD EPYC).", "Together these used 38 vCPU-minutes."]}}